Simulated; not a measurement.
{"formula": "ScMg5Rh6", "space_group": "Cmmm", "property": "plasma frequency and Fermi velocity", "method": {"name": "r²SCAN", "program": "The DFT code and BoltzTraP2 26.3.1", "known_error": "In our tests on 28 metals, its plasma frequencies missed the measured ones by 13% in the median and were mostly too high, most of all in the magnets Fe and FeSn, at 1.7 and 2.6 times the measured."}, "notes": ["BoltzTraP2 interpolated the bands from 1296 irreducible k-points. The sums over the Fermi surface are at 300 K, without spin–orbit coupling. The plasma frequency is Drude's, unscreened. All electrons are taken to have one mean free path λ, which isn't calculated. Correlations that make electrons heavier are left out."], "structure": {"cell": {"a": 4.397, "b": 13.169, "c": 6.225}, "sites": [["Sc", "2a", 0, 0, 0], ["Mg", "2d", 0, 0, 0.5], ["Mg", "4i", 0, 0.3313, 0], ["Mg", "4j", 0, 0.333, 0.5], ["Rh", "4l", 0, 0.5, 0.2519], ["Rh", "8n", 0, 0.1664, 0.2508]], "relaxed_in": "r²SCAN", "starting_structure": "a calculated one from the Alexandria database"}, "values": {"plasma_frequency_eV": 5.95, "rms_fermi_velocity_1e5_m_per_s": 6.87, "resistivity_times_mean_free_path_1e-16_ohm_m2": 9.82, "lowest_plasma_frequency_eV": 5.74, "highest_plasma_frequency_eV": 6.2, "resistivity_times_mean_free_path_along_best_axis_1e-16_ohm_m2": 9.23, "resistivity_times_mean_free_path_along_worst_axis_1e-16_ohm_m2": 10.6}, "ground_state": {"method": "r²SCAN", "program": "dft", "energy_above_hull_meV_per_atom": 0, "magnetic_order": "none"}, "notes_on_the_results": {"notes": ["The plasma frequency is 6.20 eV along a, 5.91 along c and 5.74 along b, with a root mean square of 5.95. On their own k-mesh, these sums have 0.43 states per eV and atom at the Fermi level.", "The resistivity times λ is 9.23 × 10⁻¹⁶ Ω m² along a, 9.77 along c and 10.6 along b, with a harmonic mean of 9.82."]}, "run_times": {"this_property": ["r²SCAN single point with band energies, 8 runs (12 atoms, 270 k-points): from 10 s (bands at 88 k-points) to 21 s (bands at 648 k-points) on 16 vCPUs (AMD EPYC), summing to 2.2 min.", "BoltzTraP2, band interpolation and Boltzmann transport, 4 runs (12 atoms): from 8 s (7 bands, 88 irreducible k-points) to 15 s (8 bands, 1,296 irreducible k-points) on 4 vCPUs (AMD EPYC), summing to 43 s.", "Together these used 38 vCPU-minutes."]}}